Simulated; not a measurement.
{"formula": "Sb2Te2O7", "space_group": "C2/m", "property": "spin–orbit splittings at the band edges", "method": {"name": "r²SCAN with spin–orbit coupling", "program": "dft", "known_error": "In our tests on 11 semiconductors with no atom heavier than tellurium, r²SCAN's split-off energies were typically 5% under the measured ones (in Carrier and Wei, arXiv:cond-mat/0403409), while its gaps are usually too narrow, and its spin splittings have had only one test against measurement (Sakano et al., arXiv:1205.3005)."}, "notes": ["The bands, and so the gap, were made self-consistent with spin–orbit coupling, with no atom moved.", "The crystal has an inversion, which with time reversal keeps every level twofold, so no band's spins are split.", "Coordinates of k are in the reciprocal axes of the conventional cell.", "The remaining notes are on the crystal's structure and ground state.", "The gap in r²SCAN+rVV10 is typically 20 to 30% too narrow, by our tests."], "structure": {"cell": {"a": 8.134, "b": 7.549, "c": 5.798, "beta": 100.29}, "sites": [["Sb", "4g", 0, 0.2847, 0], ["Te", "4i", 0.2443, 0, 0.5604], ["O", "2c", 0, 0, 0.5], ["O", "4i", 0.4768, 0, 0.2106], ["O", "8j", 0.2476, 0.1914, 0.7713]], "relaxed_in": "r²SCAN+rVV10", "starting_structure": "a calculated one from the Alexandria database"}, "values": {"r²SCAN_gap_without_the_coupling_eV": 2.8, "r²SCAN_gap_with_the_coupling_eV": 2.73, "valence_top_at": "near k = (0.06, 0, −0.31)", "conduction_bottom_at": "Γ", "valence_spin_splitting_meV": 0, "valence_spin_splitting_coefficient_α_eV_Å": 0, "conduction_spin_splitting_meV": 0, "conduction_spin_splitting_coefficient_α_eV_Å": 0}, "ground_state": {"method": "r²SCAN+rVV10", "program": "dft", "energy_above_hull_meV_per_atom": 124, "magnetic_order": "none"}, "notes_on_the_results": {"notes": ["Without the coupling, neither edge is a threefold level that lies clear of the other bands, so no split-off energy is given."]}, "run_times": {"this_property": ["r²SCAN single point, 2 runs (11 atoms): 7 s (54 k-points) and 14 s (240 k-points) on 4 vCPUs (AMD EPYC).", "r²SCAN single point with band energies (11 atoms, 54 k-points, bands at 113 k-points): 8 s on 16 vCPUs (AMD EPYC).", "r²SCAN single point with band energies, 2 runs (11 atoms, 54 k-points): 9 s (bands at 23 k-points) and 9 s (bands at 15 k-points) on 4 vCPUs (AMD EPYC).", "r²SCAN+SOC single point with band energies (11 atoms, 54 k-points, with a search for the band edges over many further k-points): 10 s on 16 vCPUs (AMD EPYC).", "Together these used 7.4 vCPU-minutes."]}}